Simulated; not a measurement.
{"formula": "LaYBiAs", "space_group": "R3m", "property": "relaxed structure and formation energy", "method": {"name": "r²SCAN+rVV10", "program": "dft"}, "notes": ["A learned potential took the relaxation's first steps, and DFT finished it. No distortion of lower symmetry was looked for, except any that an order of spins or orbitals brings, so the crystal may be unstable against one.", "The values with spin–orbit coupling rest on a further run, with no atom moved. All the others leave it out.", "The hull is built from a list of measured and predicted phases of these elements, in the same method. Most of those were relaxed by a learned potential and then loosely by DFT, which in a few left the potential's cell as it was.", "In our tests the cohesive energies of 22 transition metals missed by 0.4 eV per atom on average, and a compound carries its elements' errors in proportion.", "Without spin–orbit coupling, which lowers free atoms of Tl, Pb, Bi and Po, the cohesive energy is too high.", "The states at the Fermi level are averaged over about 0.1 eV.", "Our list of phases has no other structure of this formula, so none was compared."], "structure": {"cell": {"a": 4.383, "c": 21.698}, "sites": [["La", "3a", 0, 0, 0], ["Y", "3a", 0, 0, 0.4865], ["Bi", "3a", 0, 0, 0.2385], ["As", "3a", 0, 0, 0.7469]], "relaxed_in": "r²SCAN+rVV10", "before_relaxation": {"source": "a calculated one from the Alexandria database", "space_group": "R3m", "cell": {"a": 4.399, "c": 21.833}, "sites": [["La", "3a", 0, 0, 0], ["Y", "3a", 0, 0, 0.4854], ["Bi", "3a", 0, 0, 0.2382], ["As", "3a", 0, 0, 0.7462]]}}, "values": {"formation_energy_eV_per_atom": -1.493, "energy_above_hull_meV_per_atom": 75, "cohesive_energy_eV_per_atom": 5.04, "band_gap_eV": 0.0, "states_at_fermi_level_per_eV_per_atom": 0.11, "unenhanced_sommerfeld_coefficient_mJ_per_K2_per_mol_of_atoms": 0.27, "density_g_per_cm3": 7.06, "volume_Å3_per_atom": 30.09, "magnetic_order": "none", "formation_energy_with_spin_orbit_eV_per_atom": -1.492, "band_gap_with_spin_orbit_eV": 0.0, "states_at_fermi_level_with_spin_orbit_per_eV_per_atom": 0.15, "dimensions_of_bonding": 3, "is_polar": true, "nearest_neighbours_Å": {"Y–As": 2.99, "La–As": 3.07, "Y–Bi": 3.13}, "neighbours": {"La": "3 As at 3.07 Å and 3 Bi at 3.26 Å", "Y": "3 As at 2.99 Å and 3 Bi at 3.13 Å", "Bi": "3 Y at 3.13 Å and 3 La at 3.26 Å", "As": "3 Y at 2.99 Å and 3 La at 3.07 Å [AsY₃La₃ octahedron, angles 87 to 94°]"}, "lowest_mixture_of_other_formulas": [{"formula": "YAs", "space_group": "Fm-3m", "share_of_atoms": 0.5, "formation_energy_eV_per_atom": -1.831, "structure_is_from": "the Materials Project"}, {"formula": "LaBi", "space_group": "Fm-3m", "share_of_atoms": 0.5, "formation_energy_eV_per_atom": -1.305, "structure_is_from": "the Materials Project"}], "energy_above_that_mixture_meV_per_atom": 75}, "notes_on_the_results": {"notes": ["Through its 3 As, La shares edges with 3 Y, and corners with 6 La (La–As–La 91°) and 3 Y. Through its 3 As, Y shares edges with 3 La, and corners with 3 La and 6 Y (Y–As–Y 94°). That count leaves out Bi.", "The formation energy is relative to double hcp La, hcp Y (ferromagnetic in r²SCAN+rVV10, unlike the real metal; the moments lower that metal by about 40 meV per Y atom), rhombohedral Bi and grey As.", "No lower state came from starting with parallel spins.", "It has no gap, as the valence and conduction bands overlap, by at least 0.61 eV.", "With spin–orbit coupling it has no gap, as the valence and conduction bands overlap by at least 0.98 eV. Without it there is none, as they overlap by at least 0.61 eV. The two overlaps come from different k-points, so a change in them needn't all be the coupling's."], "on_the_method": {"known_error": "On compounds with a large volume per atom in our tests, it missed measured formation enthalpies by 0.06 eV per atom and volumes by 1.7% on average. Its competing phases and elements may have used any of our builds. Put on one zero, their energies agreed within 0.13 meV per atom in nine of ten, but about one magnetic run in fifty ended in another state."}}, "run_times": {"relaxation_and_ground_state": ["The learned potential PET-MAD, first guess at the structure, which DFT may not use (4 atoms): 10 s on 4 vCPUs (Intel Xeon).", "r²SCAN+rVV10 single point, 4 runs (4 atoms): from 8 s (256 k-points, light settings) to 14 s (256 k-points, spin-polarised, light settings) on 4 vCPUs (AMD EPYC), summing to 42 s.", "r²SCAN+rVV10 relaxation (4 atoms, 392 k-points, 5 steps): 19 s on 4 vCPUs (AMD EPYC).", "r²SCAN+rVV10 relaxation (4 atoms, 2,025 k-points, 5 steps): 23 s on 16 vCPUs (AMD EPYC).", "r²SCAN+rVV10 single point with band energies, 2 runs (4 atoms, 392 k-points): 11 s (bands at 8 k-points) and 19 s (bands at 180 k-points) on 4 vCPUs (AMD EPYC).", "r²SCAN+rVV10 single point with band energies (4 atoms, 392 k-points, bands at 663 k-points): 13 s on 16 vCPUs (AMD EPYC).", "r²SCAN+rVV10 single point with density of states (4 atoms, 1,323 k-points): 11 s on 16 vCPUs (AMD EPYC).", "r²SCAN+rVV10+SOC single point with density of states (4 atoms, 1,323 k-points): 23 s on 16 vCPUs (AMD EPYC).", "r²SCAN+rVV10+SOC single point with band energies (4 atoms, 1,323 k-points, bands at 10 k-points): 18 s on 16 vCPUs (AMD EPYC).", "Together these used 30 vCPU-minutes."]}}